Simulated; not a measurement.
{"formula": "C17H15BrO2", "space_group": "P2_1", "property": "effective masses", "method": {"name": "r²SCAN+rVV10 without spin–orbit coupling or phonons, as the bare bands' conductivity masses, averaged over each edge's carriers at 300 K", "program": "The DFT code and BoltzTraP2 26.3.1"}, "notes": ["A carrier's mass is the harmonic mean over directions.", "The distance to the next band is the least at one k-point, among the states within 0.1 eV of the edge.", "A density-of-states mass gives the effective density of states at 300 K, and can lie under the conductivity mass where a band isn't parabolic.", "Values are capped at 50 mₑ. A heavier mass is only rough, and the interpolation's noise can make it far too light.", "Coordinates of k are in the reciprocal axes of the conventional cell.", "The remaining notes are on the crystal's structure and ground state.", "In a crystal of molecules, the gap in r²SCAN+rVV10 was typically 35 to 45% narrower than by G₀W₀ in our tests."], "structure": {"cell": {"a": 3.935, "b": 9.508, "c": 17.862, "beta": 92.12}, "sites": [["C", "2a", 0.0194, 0, 0.1133], ["C", "2a", 0.0364, 0.1081, 0.6548], ["C", "2a", 0.0942, 0.9825, 0.0388], ["C", "2a", 0.1265, 0.8981, 0.1658], ["C", "2a", 0.1285, 0.519, 0.7324], ["C", "2a", 0.1258, 0.0379, 0.5901], ["C", "2a", 0.1259, 0.0541, 0.7252], ["C", "2a", 0.2064, 0.4832, 0.6527], ["C", "2a", 0.2821, 0.8665, 0.0144], ["C", "2a", 0.2868, 0.9135, 0.8749], ["C", "2a", 0.3165, 0.7822, 0.1429], ["C", "2a", 0.3113, 0.9139, 0.5977], ["C", "2a", 0.3098, 0.929, 0.7318], ["C", "2a", 0.3784, 0.8437, 0.9386], ["C", "2a", 0.3925, 0.7676, 0.0687], ["C", "2a", 0.406, 0.8597, 0.6669], ["C", "2a", 0.4192, 0.8622, 0.8045], ["H", "2a", -0.0264, 0.614, 0.737], ["H", "2a", 0.0041, 0.0609, -0.0014], ["H", "2a", 0.0257, 0.9651, 0.3813], ["H", "2a", 0.0512, 0.0784, 0.5353], ["H", "2a", 0.0525, 0.1112, 0.7744], ["H", "2a", 0.1071, 0.7051, 0.3497], ["H", "2a", 0.1211, 0.5915, 0.8695], ["H", "2a", 0.1073, 1.0001, 0.8746], ["H", "2a", 0.3453, 0.5688, 0.6271], ["H", "2a", 0.3637, 0.3888, 0.6512], ["H", "2a", 0.3612, 0.5335, 0.7667], ["H", "2a", 0.4078, 0.7074, 0.1847], ["H", "2a", 0.4497, 0.2554, 0.0691], ["H", "2a", 0.4412, 0.2656, 0.3273], ["H", "2a", 0.4565, 0.1787, 0.9486], ["O", "2a", 0.0597, 0.9014, 0.2391], ["O", "2a", 0.3815, 0.2621, 0.1967], ["Br", "2a", 0.4488, 0.8168, 0.5107]], "relaxed_in": "r²SCAN+rVV10", "starting_structure": "a measured one from the Crystallography Open Database"}, "values": {"electron_mass_mₑ": 8.5, "electron_masses_by_direction_mₑ": {"along a": 3.4, "along b": 18, "normal to the ab plane": "over 50"}, "electron_density_of_states_mass_mₑ": 6.0, "effective_density_of_conduction_states_at_300_K_per_cm3": 3.6e+20, "conduction_bottom_at": "zone-boundary point k = (0, 0, 0.5)", "distance_to_the_next_conduction_band_eV": 0.0, "hole_mass_mₑ": 8.0, "hole_masses_by_direction_mₑ": {"along a": 4.1, "along b": 7.7, "normal to the ab plane": "over 50"}, "hole_density_of_states_mass_mₑ": 5.0, "effective_density_of_valence_states_at_300_K_per_cm3": 2.8e+20, "valence_top_at": "Γ", "distance_to_the_next_valence_band_eV": 0.0}, "ground_state": {"method": "r²SCAN+rVV10", "program": "dft", "energy_above_hull_meV_per_atom": 203, "magnetic_order": "none"}, "notes_on_the_results": {"notes": ["Electrons, whose edge lies at the zone-boundary point k = (0, 0, 0.5): 3.38 mₑ along a, 17.7 along b and 590 normal to the ab plane, with a harmonic mean of 8.47. Their density-of-states mass, with all bands and valleys, is 5.95 mₑ. At the edge's own wavevector, the next band lies 0.07 eV higher. Among the states within 0.1 eV of the edge, that vertical distance falls to zero.", "The valence band comes within 0.02 eV of its top at the zone-boundary point k = (0, 0, 0.5) too.", "Holes, whose edge lies at Γ: 4.12 mₑ along a, 7.68 along b and over 1100 normal to the ab plane, with a harmonic mean of 8.02. Their band comes within 0.02 eV of that edge at the zone-boundary point k = (0, 0, 0.5), where the gap counts as direct. Their density-of-states mass, with all bands and valleys, is 4.96 mₑ. At the edge's own wavevector, the next band lies 0.12 eV lower. Among the states within 0.1 eV of the edge, that vertical distance falls to zero."], "on_the_method": {"known_error": "We have no test on crystals of molecules or on bands as narrow as its electrons' and holes', whose masses depend strongly on the functional, and whose real carriers often hop as small polarons."}}, "run_times": {"this_property": ["r²SCAN+rVV10 single point with band energies, 6 runs (70 atoms, 16 k-points): from 13 s (bands at 10 k-points) to 3.6 min (bands at 320 k-points) on 16 vCPUs, summing to 7.5 min.", "BoltzTraP2, band interpolation and Boltzmann transport (70 atoms, 4 bands, 91 irreducible k-points): 2 s on 4 vCPUs (AMD EPYC).", "Together these used 2.0 vCPU-hours."]}}